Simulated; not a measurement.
{"formula": "Y3MgAgAu2Ga2", "space_group": "Amm2", "property": "optical response and colour of a metal", "method": {"name": "r²SCAN", "program": "dft", "known_error": "In our tests on 21 metals, its reflectance near 633 nm missed the measured one by 4 percentage points in the median, but by 19 to 28 in copper, TiN and AuAl₂, and in an earlier test by 38 in VN."}, "notes": ["The spectrum is that of independent particles, without local fields or spin–orbit coupling. The free electrons' damping isn't calculated, but taken as 0.1 eV. The transitions between bands are smeared by 0.1 eV, and their lifetimes, which would smooth peaks and dips, are left out.", "A reflectance is a flat surface's at normal incidence, and the colour is that of its mirror reflection in daylight. They and ε are means over polarisations. The film is free-standing and has that mean ε, and the sunlight is AM1.5G. The sphere is far smaller than the wavelength, and a value for a range is a mean over photon energy.", "r²SCAN puts the filled d bands of Au too high, so any transitions from them begin too low, in a true metal by some tenths of an eV.", "The lowest plasmon is taken as the first energy at which ε₁ rises through zero with an ε₂ under 2, or under 5 if that zero is sharp. The strongest peak of energy loss can lie far higher. Over 8 eV ε₁ often grazes zero, so the plasmon can be many eV wide, and another zero could have counted. Its energy hasn't been tested against measurement."], "values": {"unscreened_plasma_energy_of_free_electrons_eV": 3.81, "least_unscreened_plasma_energy_over_polarisations_eV": 2.61, "polarisation_of_plasmon_and_onset": "along a", "lowest_plasmon_eV": 12.95, "interband_onset_eV": null, "reflectance_percent": {"450 nm": 56, "550 nm": 54, "633 nm": 59, "650 nm": 60}, "permittivity_at_633_nm": {"ε1": -4.5, "ε2": 19}, "interband_ε2": {"0.5 eV": 35, "0.75 eV": 30, "1 eV": 36, "1.25 eV": 35, "1.5 eV": 28, "2 eV": 18, "3 eV": 12, "5 eV": 5.5}, "plasmonic_quality_−ε1/ε2_at_633_nm": 0.23, "colour_CIELAB": {"L*": 79, "a*": 3, "b*": 0, "C*": 3}, "sunlight_absorbed_by_an_opaque_piece_percent": 40, "daylight_through_a_10_nm_film_percent": 25, "width_of_hyperbolic_range_eV": 0.0, "absorption_of_a_small_sphere_in_water_um2_per_um3": {"400 to 700 nm": 17, "700 to 1350 nm": 4.4}, "mean_interband_ε2_from_800_to_2500_nm": 33}, "structure": {"cell": {"a": 3.908, "b": 13.086, "c": 7.526}, "sites": [["Y", "2a", 0, 0, 0], ["Y", "4d", 0, 0.2099, 0.392], ["Mg", "2b", 0.5, 0, 0.3504], ["Ag", "2a", 0, 0, 0.6046], ["Au", "4e", 0.5, 0.1639, 0.0986], ["Ga", "4e", 0.5, 0.1293, 0.7177]], "relaxed_in": "r²SCAN", "starting_structure": "a calculated one from the Open Quantum Materials Database"}, "ground_state": {"method": "r²SCAN", "program": "dft", "energy_above_hull_meV_per_atom": 41, "magnetic_order": "none"}, "notes_on_the_results": {"notes": ["The free electrons' plasma energy is 3.81 eV (5.4 along a, 2.6 along b and 2.8 along c). The plasmon is given for light polarised along a, where the crystal conducts best. With the transitions between bands, the lowest plasmon lies at 12.95 eV, where that polarisation's ε₁ rises through zero and ε₂, with the free electrons' part, is 0.65.", "Up to 8 eV, the mean ε₂ of the transitions between bands has a local peak of 38 at 1.1 eV. For light polarised along a, the ε₂ of the transitions between bands is already over 1 at 0.3 eV, the lowest energy that is looked at, so no onset is given. A clear window, in which it stays under 1 just above the plasmon, is looked for only where the plasmon lies under 5 eV.", "At 633 nm, by axis, ε is −8.5 + 13i along a, −5.6 + 26i along b and 0.76 + 18i along c. Depending on the polarisation, it reflects 63% along a, 62% along b and 52% along c, a contrast of 12 points by the unrounded values.", "The absorption of a small sphere of it in water has no strong, clear peak between 0.5 and 5 eV, but rises to 88 μm² per μm³ by 5 eV. The sphere's plasmon needs ε₁ near −3.5 and a small ε₂.", "From 0.46 eV to 1.66 eV, ε₁ is negative for one polarisation and positive for another, and that is the widest of several such stretches. But to count as hyperbolic it has to be larger in size than ε₂ in both, and no such range is 0.05 eV wide. Within that stretch it comes nearest at 0.76 eV, where ε is −34 + 26i along a, 23 + 42i along b and 21 + 32i along c."]}, "run_times": {"this_property": ["r²SCAN single point with independent-particle optics (9 atoms, 360 k-points, 180-point k-mesh for the optics, 135 bands, k·p interpolation between the k-points): 98 s on 4 vCPUs (AMD EPYC)."]}}